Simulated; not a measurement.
{"formula": "LaMg2Ag4", "space_group": "I4/mmm", "property": "orbital make-up of the electronic states", "method": {"name": "r²SCAN, with Löwdin's projections of the states", "program": "our DFT code", "known_error": "In our tests on 61 crystals, our DFT code and VASP agreed within 0.05 eV on a centre and 1 point on a share nine times in ten, but another choice of orbitals often changes a share by 10 to 60% of itself, and typically moves a centre by 0.1 eV, or by 0.3 for an early metal's d and 0.7 for a metal's p."}, "notes": ["Our DFT code projects the states on free atoms' orbitals, made orthogonal by Löwdin's method, and our own script averages over energy, so counts and shares are approximate.", "A shell's centre is the mean energy of the middle 80% of its filled states, over all its element's atoms, and its marks are the means around their 10% and 90% points. Its count includes its share of the bonds, so a formally empty shell has one too.", "Energies are from the Fermi level, and states are counted down to −12 eV, or −17 for La 5d. A shell may have gaps between its marks, so its centre is a mean and needn't be a level. Weight in a distant band can pull a mark far out, and the centre too.", "Densities of states are of both spins, and are converged to about 5%, except beside narrow peaks and in dips. Those at the Fermi level are averaged over about 0.1 eV, so beside a steep edge they take in its tail.", "The d shell of La is wide enough to take in part of the neighbours' states, so its weight in the filled states and at the Fermi level can be too high.", "The f shell of La is empty in the free atom, so its count is mixed in from other states, and its weight in the filled states and at the Fermi level depends much on the projection."], "caution": "Some of these results are doubtful; see the notes after them.", "structure": {"cell": {"a": 7.179, "c": 5.658}, "sites": [["La", "2a", 0, 0, 0], ["Mg", "4d", 0, 0.5, 0.25], ["Ag", "8h", 0.3063, 0.3063, 0]], "relaxed_in": "r²SCAN", "starting_structure": "a calculated one from the Open Quantum Materials Database"}, "values": {"filled_shells": {"La 5d": {"electrons_per_atom": 2.6, "centre_eV": -2.22, "lower_mark_eV": -5.6, "upper_mark_eV": -0.2}, "La 4f": {"electrons_per_atom": 0.2, "centre_eV": -1.98, "lower_mark_eV": -5.5, "upper_mark_eV": -0.1}, "Ag 4d": {"electrons_per_atom": 9.8, "centre_eV": -5.13, "lower_mark_eV": -5.9, "upper_mark_eV": -4.2}}, "states_at_the_fermi_level_per_eV_per_atom": 0.55, "mean_states_per_eV_per_atom_in_ranges_from_the_fermi_level": {"−1.5 to 0 eV": 0.38, "−0.3 to 0 eV": 0.47, "0 to 0.3 eV": 0.51, "0 to 1.5 eV": 0.42}, "shares_at_the_fermi_level_percent": {"La 5d": 37, "La 4f": 4, "Ag 4d": 4, "the rest": 54}, "states_at_the_fermi_level_per_eV_per_atom_of_its_element": {"La 5d": 1.43, "La 4f": 0.16, "Ag 4d": 0.039}}, "ground_state": {"method": "r²SCAN", "program": "our DFT code", "energy_above_hull_meV_per_atom": 0, "magnetic_order": "none"}, "notes_on_the_results": {"notes": ["Within 1.5 eV of the Fermi level the density of states, per eV and atom and averaged over about 0.1 eV, is highest (0.63) at the upper end of that range. Within 1.5 eV of the Fermi level it is lowest (0.32) at −1.25 eV.", "The rest of the states lies in shells that aren't named, such as most elements' outer s, or in no orbital, as between the atoms. At the Fermi level it is so large that the named shells are a poor description. Most metals' empty p shells aren't projected on, so their neighbours' counts and shares take in part of that weight."]}, "run_times": {"this_property": ["Our DFT code, r²SCAN single point with density of states (7 atoms, 8×8×8 k-mesh, 15×15×15 k-mesh for the density of states): 18 s on 16 vCPUs (AMD EPYC)."]}}